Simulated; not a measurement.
{"formula": "Eu2PtSi3", "space_group": "P6/mmm", "property": "Mössbauer parameters", "of": {"nucleus": "151Eu"}, "method": {"name": "r²SCAN", "program": "dft", "known_error": "In our tests its isomer shifts missed 26 measured ones by 1.3 mm/s on average, of a range of 14."}, "notes": ["The parameters are for atoms at rest. Velocities are for the γ ray of 21.54 keV. The coupling is eQVzz, for the ground level's tabulated quadrupole moment Q of +903 mb (Stone, IAEA, INDC(NDS)-0833, 2021). A site's number counts its element's sites in the structure's order.", "The isomer shift is against EuF₃, from the density at the nucleus by a straight line that is fitted to the measured shifts of 26 sites. It spreads the shifts of Eu(II) about half as widely again as they are measured. For Eu(III) it has held only in oxides and a fluoride. Beside Cl and Br, r²SCAN left that ion partly divalent, and its shift 4 mm/s too low. We haven't compared this nucleus's calculated couplings with measured ones.", "Spin–orbit coupling is left out, which can move the gradients at and beside Eu and Pt. In our tests it moved some heavy elements' by next to nothing, and Bi's in Bi₂Se₃ by over half.", "The gradients are those of the magnetic state, whose order, uneven filling of the orbitals or slight distortion can give a site a gradient or an asymmetry that the structure's symmetry forbids.", "In a metal, Eu that is really trivalent or of intermediate valence can come out too nearly divalent, with a shift that is several mm/s too low.", "The remaining notes are on the crystal's structure and ground state.", "r²SCAN puts Eu's filled 4f levels too high, which narrows the gap of a compound of divalent Eu or closes it, and its volume can be 5% too small. It also binds trivalent Eu too weakly, by about 0.6 eV for each Eu atom beyond its usual error, in our test against measurement.", "r²SCAN can choose the wrong magnetic order in a metal."], "caution": "The crystal's structure or ground state is in some doubt; see the notes after the results.", "structure": {"cell": {"a": 8.231, "c": 4.364}, "sites": [["Eu", "1a", 0, 0, 0], ["Eu", "3f", 0.5, 0, 0], ["Pt", "2d", "1/3", "2/3", 0.5], ["Si", "6m", 0.1659, 0.3318, 0.5]], "relaxed_in": "r²SCAN", "starting_structure": "a guess, made by putting other elements into another crystal's structure, and relaxing or resizing it with learned potentials"}, "values": {"sites": {"Eu1": {"isomer_shift_mm_per_s": -8.0, "quadrupole_coupling_mm_per_s": 1.52, "Vzz_1e21_V_per_m2": 1.21, "asymmetry": 0, "Vzz_axis": "along c"}, "Eu2": {"isomer_shift_mm_per_s": -7.7, "quadrupole_coupling_mm_per_s": 9.34, "Vzz_1e21_V_per_m2": 7.43, "asymmetry": 0.7, "Vzz_axis": "at right angles to c"}}, "mean_isomer_shift_mm_per_s": -7.8}, "ground_state": {"method": "r²SCAN", "program": "dft", "energy_above_hull_meV_per_atom": 0, "magnetic_order": "ferrimagnetic"}, "notes_on_the_results": {"notes": ["No hyperfine field is given, since in our tests at Eu and Gd its contact part was 3 to 8 times the whole measured field.", "The remaining notes are on the crystal's structure and ground state.", "Spin–orbit coupling takes the ground state's density of states at the Fermi level from 0.81 to 1.10 per eV per atom. So large a change may come from a sharp peak, and is then unreliable."]}, "run_times": {"this_property": ["r²SCAN single point with electric field gradients, 2 runs (12 atoms, spin-polarised): 46 s (396 k-points) and 82 s (960 k-points) on 16 vCPUs (Intel Xeon)."]}}